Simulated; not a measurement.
{"formula": "BiI3", "space_group": "R-3", "property": "point defect", "of": {"defect": "interstitial Cu"}, "method": {"name": "r²SCAN+rVV10 supercell at one k-point, searched from several starting structures in PBEsol, corrected for its size, and set against HSE06's band edges", "program": "VASP 6.6.1, with our DFT code for the band edges and the permittivity, our DFT code for the search for higher spins, and pydefect 0.10.1 for the correction", "known_error": "Twenty-nine levels of Ti to Cu, nearly all in tetrahedral semiconductors, were 0.2 eV from measured ones on average, but both in gaps of over 3.5 eV were 0.8 too high; formation energies were 0.5 eV off for Schottky and Frenkel pairs, nearly all in halides, and a like calculation of neutral oxygen vacancies was 0.8 eV off."}, "notes": ["Charges from +3 to −3 were calculated, in a supercell of 48 atoms whose images lie 13.5 Å apart. There, at one mean-value k-point, away from Γ, VASP relaxed 22 defect structures with PBEsol, and then, with r²SCAN+rVV10, the best at each charge that the defect held. A relaxation stops, often at its first step in the second functional, once it is predicted to gain under 4 meV more in the first or 8 meV in the second, and that gain is counted. One that runs out of steps may have up to 50 meV left. The size correction (after Kumagai and Oba) uses a static permittivity of 6.1 to 16.1 by axis.", "A charge more negative than −1 would be unusual for this defect, and isn't counted. Its last electrons may be trapped on the host's atoms beside it. Whether a charge more negative than −1 is stable isn't known, since that turns on an energy that this method can't give.", "The remaining notes are on the crystal's structure and ground state.", "Without spin–orbit coupling, the gap in r²SCAN+rVV10 of a compound of Pb, Bi or Po can be far wider than the real one, as it is in PbTe and Bi₂Te₃.", "With spin–orbit coupling a gap in r²SCAN+rVV10 is usually too narrow, so it needn't be nearer the real one than the gap without."], "caution": "Some of these results are doubtful; see the notes after them.", "structure": {"cell": {"a": 7.55, "c": 20.871}, "sites": [["Bi", "6c", 0, 0, 0.1666], ["I", "18f", 0.0033, 0.3353, 0.9198]], "relaxed_in": "r²SCAN+rVV10", "starting_structure": "a measured one from the Crystallography Open Database"}, "values": {"host_band_gap_eV": 3.08, "stable_charges": null, "transition_levels": [{"charges": "+2/+1", "above_valence_band_eV": 0.68, "below_conduction_band_eV": 2.41}, {"charges": "+1/-1", "above_valence_band_eV": null, "below_conduction_band_eV": null}], "formation_energy_with_fermi_level_at_valence_band_top_eV": {"+2": -1.46, "+1": -0.78, "0": null, "-1": 3.68}, "formation_energy_with_fermi_level_in_mid_gap_eV": 0.76, "growth_for_these_energies": {"favours_the_defect": "most", "chemical_potentials_from_elements_at_0_K_eV": {"Cu": 0.0}, "in_equilibrium_with": ["elemental Cu"]}, "unpaired_electrons": {"+2": 1, "+1": 0, "-1": 0}}, "ground_state": {"method": "r²SCAN+rVV10", "program": "our DFT code", "energy_above_hull_meV_per_atom": 0, "magnetic_order": "none"}, "notes_on_the_results": {"notes": ["Aligned by the mean electrostatic potential, HSE06's valence-band top lies 0.26 eV below r²SCAN+rVV10's, and its conduction-band bottom 0.11 eV above r²SCAN+rVV10's, whose gap is 2.71 eV with the supercell's settings. These values leave out spin–orbit coupling, which narrows the ground state's gap by 1.22 eV. Unless it is said below, a deep level stays put while those edges move, so its depth changes by that edge's shift.", "A charge between +1 and −1 may be stable too.", "At a charge of +1, it has 6 I at 2.84 to 2.98 Å. At a charge of +2, with one unpaired electron and 46% of the atoms' spin on one Cu, it has 5 I at 2.66 to 3.20 Å. At a charge of −1, it has 3 I at 2.52 to 2.59 Å and 2 Bi at 2.93 to 2.98 Å, and one I atom has moved 0.8 Å off its site. At a charge of −2, with one unpaired electron and 50% of the atoms' spin on two Bi, it has 3 I at 2.53 to 2.59 Å and 2 Bi at 2.79 to 2.85 Å, and one I atom has moved 0.8 Å off its site. At a charge of −3, it has 3 I at 2.53 to 2.85 Å and 2 Bi at 2.62 to 2.75 Å, and 2 Bi atoms have moved 0.9 Å off their sites.", "Where a closed shell's last filled and first empty orbitals lay close in energy and were at least partly localised, our DFT code relaxed it in r²SCAN+rVV10 both without spin and as a triplet. For the charge of +3, where they lay 0.09 eV apart, the triplet puts a hole into the valence band, and so isn't counted as a state of the defect; its total energy is 0.06 eV lower than the closed shell's. With the true, wider gap the defect might hold such a triplet, so the spin at +3 is unsure in r²SCAN+rVV10. No state with opposed spins and no net moment was sought.", "At a charge of −3 at least one starting structure didn't settle, or rearranged the whole cell, and is left out. Where Cu has a partly filled d or f shell, its levels are less sure, since r²SCAN misplaces such a shell.", "This method gives each carrier all of its band edge's move from r²SCAN to HSE06, or none of it, though a carrier may really take a part. Carriers that several atoms near the defect share are given none, which may leave the calculated state too low at a charge of +3. So the energy at a charge of +3 turns on that, and isn't settled.", "These numbers aren't settled, and are only for information. With the Fermi level at the valence-band top, the formation energy came out at −1.19 eV at a charge of +3, 6.42 eV at −2 and 9.36 eV at −3. Counted from the valence-band top, the runs put the level (−1/−2) at 2.74 eV and the level (−2/−3) at 2.94 eV.", "With the Fermi level near enough to the valence-band top its energy is below zero, so it would form until it had pushed the Fermi level back.", "Each charge's spin was chosen at a k-point that splits degenerate levels, and in PBEsol unless another came close there or a triplet was run as above, so a higher one may be the true one. Only its likeliest places were calculated, so a lower one may have been missed. Only the nearest neighbours are listed, so longer bonds may be left out. In such a compound of Bi, HSE06's gap may be too wide as well as too narrow, and the levels' depths err with it. The edges' error also passes into the formation energies of charged states, and of those with a shallow or localised carrier.", "At some charges this defect may be lower with a carrier that traps itself beside it, since such a trap wasn't sought at every charge. So the values that this is likeliest to change aren't given, and the others are for the structures that were found."]}, "run_times": {"this_property": ["Our DFT code, r²SCAN single point, 2 runs (8 atoms): 5 s (3×3×3 k-mesh) and 10 s (5×5×5 k-mesh) on 4 vCPUs (AMD EPYC).", "Our DFT code, r²SCAN single point with band energies, 3 runs (8 atoms, 3×3×3 k-mesh): from 9 s (bands at 25 k-points) to 12 s (bands at 52 k-points) on 4 vCPUs (AMD EPYC), summing to 32 s.", "Our DFT code, HSE06 single point with band energies (8 atoms, 3×3×3 k-mesh, bands at 4 k-points): 55 s on 16 vCPUs (AMD EPYC).", "Our DFT code, r²SCAN single point with band energies (8 atoms, 4×4×4 k-mesh, bands at 4 k-points): 13 s on 4 vCPUs (AMD EPYC).", "Our DFT code, r²SCAN DFPT Γ-point phonons, permittivity and Born charges with their ground state (8 atoms, 4×4×4 k-mesh, further k-points of its own for the field's response): 80 s on 4 vCPUs (AMD EPYC 9R45).", "pydefect, finite-size charge corrections, 28 runs: 2 to 4 s each on 4 vCPUs, summing to 65 s.", "Our DFT code, r²SCAN+rVV10 relaxation of a supercell's atoms, to compare its spins, 2 runs (49 atoms, 1 k-point): 2.0 min (3 steps) and 4.7 min (spin-polarised, 4 steps) on 4 vCPUs (Intel Xeon).", "Its runs, timed or not, include those on the perfect crystal, and any on an element, but not those behind its hull of competing phases."]}}